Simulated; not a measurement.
{"formula": "SrLaAu2", "space_group": "Amm2", "property": "relaxed structure and formation energy", "method": {"name": "r²SCAN", "program": "our DFT code", "known_error": "On alloys and other crystals with few anions or none in our tests, it missed measured formation enthalpies by 0.05 eV per atom and volumes by 1.5% on average. Its competing phases and elements may have used any of our builds. Put on one zero, their energies agreed within 0.13 meV per atom in nine of ten, but about one magnetic run in fifty ended in another state."}, "notes": ["A learned potential took the relaxation's first steps, and DFT finished it. No distortion of lower symmetry was looked for, except any that an order of spins or orbitals brings, so the crystal may be unstable against one.", "The values with spin–orbit coupling rest on a further run, with no atom moved. All the others leave it out. In our tests on six compounds, our DFT code and VASP differed by 0.01 eV per atom on average in the coupling's effect on the formation energy.", "The hull is built from a list of measured and predicted phases of these elements, in the same method. Most of those were relaxed by a learned potential and then loosely by DFT, which in a few left the potential's cell as it was.", "In our tests the cohesive energies of 22 transition metals missed by 0.4 eV per atom on average, and a compound carries its elements' errors in proportion.", "The states at the Fermi level are averaged over about 0.1 eV.", "A label such as Au1 counts that element's sites, in the structure's order.", "The formation energy is relative to fcc Sr (ferromagnetic in r²SCAN, unlike the real metal; the moments lower that metal by about 8 meV per Sr atom), double hcp La and fcc Au."], "caution": "Some of these results are doubtful; see the notes after them.", "structure": {"cell": {"a": 4.868, "b": 4.095, "c": 11.373}, "sites": [["Sr", "2a", 0, 0, 0], ["La", "2b", 0.5, 0, 0.2703], ["Au", "2a", 0, 0, 0.7235], ["Au", "2b", 0.5, 0, 0.5551]], "relaxed_in": "r²SCAN", "before_relaxation": {"source": "a calculated one from the Alexandria database", "space_group": "Amm2", "cell": {"a": 4.895, "b": 4.106, "c": 11.469}, "sites": [["Sr", "2a", 0, 0, 0], ["La", "2b", 0.5, 0, 0.2702], ["Au", "2a", 0, 0, 0.725], ["Au", "2b", 0.5, 0, 0.5551]]}}, "values": {"formation_energy_eV_per_atom": -0.838, "energy_above_hull_meV_per_atom": 23, "cohesive_energy_eV_per_atom": 3.98, "band_gap_eV": 0.0, "states_at_fermi_level_per_eV_per_atom": 0.66, "unenhanced_sommerfeld_coefficient_mJ_per_K2_per_mol_of_atoms": 1.56, "density_g_per_cm3": 9.09, "volume_Å3_per_atom": 28.34, "magnetic_order": "none", "formation_energy_with_spin_orbit_eV_per_atom": -0.854, "band_gap_with_spin_orbit_eV": 0.0, "states_at_fermi_level_with_spin_orbit_per_eV_per_atom": 0.66, "dimensions_of_bonding": 3, "is_polar": true, "nearest_neighbours_Å": {"Au–Au": 3.1, "Sr–Au": 3.14, "La–Au": 3.19}, "neighbours": {"Sr": "7 Au (1 at 3.14, 4 at 3.24 and 2 at 3.26 Å)", "La": "7 Au (2 at 3.19, 4 at 3.22 and 1 at 3.24 Å)", "Au1": "2 Au at 3.10 Å, 3 Sr (1 at 3.14 and 2 at 3.26 Å) and 4 La at 3.22 Å", "Au2": "2 Au at 3.10 Å, 3 La (2 at 3.19 and 1 at 3.24 Å) and 4 Sr at 3.24 Å"}, "shortest_distances_of_other_pairs_Å": {"Sr–La": 3.92}, "lowest_mixture_of_other_formulas": [{"formula": "LaAu", "space_group": "Cmcm", "share_of_atoms": 0.5, "formation_energy_eV_per_atom": -0.9, "structure_is_from": "the Materials Project"}, {"formula": "SrAu", "space_group": "P2_1/m", "share_of_atoms": 0.5, "formation_energy_eV_per_atom": -0.822, "structure_is_from": "the Materials Project"}], "energy_above_that_mixture_meV_per_atom": 23}, "notes_on_the_results": {"notes": ["Learned potentials relaxed some other structures of this formula and put them higher, and DFT didn't calculate them, so one may still be lower. The nearest is in space group Fm-3m, and is estimated to lie about 30 meV per atom higher.", "The relaxed crystal is itself among the listed phases, one from Alexandria.", "No lower state came from starting with parallel or opposed spins."]}, "run_times": {"relaxation_and_ground_state": ["The learned potential PET-MAD, first guess at the structure, which DFT may not use (4 atoms): 14 s on 4 vCPUs (Intel Xeon).", "Our DFT code, r²SCAN single point, 10 runs: from 6 s (4 atoms, 420 k-points, light settings) to 22 s (8 atoms, 160 k-points, spin-polarised, light settings) on 4 vCPUs (AMD EPYC), summing to 1.9 min.", "Our DFT code, r²SCAN single point, 2 runs (8 atoms, spin-polarised, light settings): 15 s (210 k-points) and 17 s (192 k-points) on 16 vCPUs (AMD EPYC).", "Our DFT code, r²SCAN relaxation (4 atoms, 320 k-points, 5 steps): 20 s on 4 vCPUs (AMD EPYC).", "Our DFT code, r²SCAN relaxation (4 atoms, 1,920 k-points, 5 steps): 21 s on 16 vCPUs (AMD EPYC).", "Our DFT code, r²SCAN single point with band energies (4 atoms, 420 k-points, bands at 318 k-points): 20 s on 4 vCPUs (AMD EPYC).", "Our DFT code, r²SCAN single point with density of states (4 atoms, 1,296 k-points): 33 s on 4 vCPUs (AMD EPYC).", "Our DFT code, r²SCAN+SOC single point with density of states (4 atoms, 1,296 k-points): 20 s on 16 vCPUs (AMD EPYC).", "Together these used 33 vCPU-minutes."]}}